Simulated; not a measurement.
{"formula": "CaSnS3", "space_group": "Pnma", "property": "spin–orbit splittings at the band edges", "method": {"name": "r²SCAN with spin–orbit coupling", "program": "dft", "known_error": "In our tests on 11 semiconductors with no atom heavier than tellurium, r²SCAN's split-off energies were typically 5% under the measured ones (in Carrier and Wei, arXiv:cond-mat/0403409), while its gaps are usually too narrow, and its spin splittings have had only one test against measurement (Sakano et al., arXiv:1205.3005)."}, "notes": ["The bands, and so the gap, were made self-consistent with spin–orbit coupling, with no atom moved.", "The crystal has an inversion, which with time reversal keeps every level twofold, so no band's spins are split.", "Coordinates of k are in the reciprocal axes of the conventional cell.", "The remaining notes are on the crystal's structure and ground state.", "The gap in r²SCAN is typically 20 to 30% too narrow, by our tests."], "caution": "The crystal's structure or ground state is in some doubt; see the notes after the results.", "values": {"r²SCAN_gap_without_the_coupling_eV": 1.13, "r²SCAN_gap_with_the_coupling_eV": 1.13, "valence_top_at": "near k = (0, 0.19, 0.25)", "conduction_bottom_at": "near k = (0.17, 0, 0)", "valence_spin_splitting_meV": 0, "valence_spin_splitting_coefficient_α_eV_Å": 0, "conduction_spin_splitting_meV": 0, "conduction_spin_splitting_coefficient_α_eV_Å": 0}, "measured": ["Measured on CaSnS3 (orthorhombic, Pnma): band gap 1.72 eV (film)."], "structure": {"cell": {"a": 8.35, "b": 3.807, "c": 13.662}, "sites": [["Ca", "4c", 0.0592, 0.25, 0.1819], ["Sn", "4c", 0.3222, 0.25, 0.9455], ["S", "4c", 0.2018, 0.25, 0.7815], ["S", "4c", 0.3534, 0.25, 0.5118], ["S", "4c", 0.4838, 0.25, 0.1078]], "relaxed_in": "r²SCAN", "starting_structure": "a calculated one from the Alexandria database"}, "ground_state": {"method": "r²SCAN", "program": "dft", "energy_above_hull_meV_per_atom": 62, "magnetic_order": "none"}, "notes_on_the_results": {"notes": ["Without the coupling, neither edge is a threefold level that lies clear of the other bands, so no split-off energy is given.", "The remaining notes are on the crystal's structure and ground state.", "Learned potentials relaxed some other structures of this formula and put them higher, and DFT didn't calculate them, so one may still be lower."]}, "run_times": {"this_property": ["r²SCAN+SOC single point with band energies (20 atoms, 24 k-points, with a search for the band edges over many further k-points): 45 s on 16 vCPUs (Intel Xeon)."]}}